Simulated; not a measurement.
{"material": "amorphous La₂O₃", "defect": "Si in place of La", "method": "These results are calculated by density functional theory, in the hybrid HSE06 unless a key names another functional. The film is modelled by 6 periodic cells, with no surface, which were chosen from 9 for a low energy and a wide gap. First the learned potential PET-MAD-S 1.6 quenched them from the melt at about 400 K/ps, with springs to keep hot anions from pairing. r²SCAN then aged each by keeping whichever of over 100 local disturbances lowered it, and r²SCAN+rVV10 relaxed it to zero stress. Plain r²SCAN then relaxed its atoms once more. Each site is a random La atom of a cell. The film only relaxes about the defect, and isn't melted or annealed with it, so an impurity that was there during growth may be bonded otherwise. Our plane-wave PAW DFT code relaxed each charge at fixed volume and spin, first in r²SCAN (500 eV) from distorted starts and from the neighbouring charges' structures, and then in HSE06 (450 eV) from the best of those, at Γ. Spin–orbit coupling and zero-point motion are left out. Charged cells have Kumagai and Oba's correction, and vertical levels that of Gake et al., both in our own code, with the film's dielectric constants from perturbation theory in r²SCAN, at Γ in one to three of its cells.", "known_error": "In our tests, mostly on vacancies, H and main-group guests in oxides and nitrides, a site's thermodynamic level in HSE06 moved by 0.05 eV in VASP at the same structures (root mean square), by 0.2 in a cell four times as large, and by 0.2 with 60% more starts, which moved a mean of six sites by 0.1. Most hardly moved, and a few by 1 eV or more. Those starts moved HSE06's vertical levels by 0.4 eV, and formation energies in both HSE06 and r²SCAN by 0.2, apart from two sites in Si₃N₄. Where we compared them, HSE06's gaps of such cells lay from about 1.5 eV under measured ones (SiO₂ and AlN) to about 1 over (Nb₂O₅), so whether a level near an edge is in a real film's gap isn't settled.", "check_against_measurements": "In HSE06, eleven vertical levels in amorphous oxides were 0.9 eV from measured absorption, photoemission and detrapping energies (root mean square), which misses our bar of 0.6, though an absorption also has the attraction that these leave out. The error in a change was 1.2 eV, against 2.1 for predicting none. HSE06's thermodynamic levels in two silicate glasses failed against redox potentials in melts: under 80% of pairs were in order, and changes were worse than predicting none. A melt compensates each charge and these cells don't, and the errors follow the defect's charge, by about 1 eV for each unit.", "definitions": "A level is the Fermi level at which two relaxed charges are equal in energy, whatever barrier lies between them. A vertical level keeps the atoms of its first charge, and has no attraction between electron and hole. Each method's edges are its own highest filled and lowest empty levels of the same cell with nothing added. They can be tail states, and they and the film's own traps can lie on the miscoordinated atoms that a fast quench leaves. U is the level at which a charge gains an electron less that at which it loses one. It is given only at sites where every carrier is on or beside the defect, and the spin on the Si changes in both steps with no bond between anions made or broken, so its mean needn't be the difference of the mean levels. A carrier counts as spread if under about half of it lies in a sphere of 15 atoms' volume. So small a cell can't hold a shallow, hydrogen-like state. A state with no unpaired electron is spin-restricted. Each method has its own state of each charge, which is the lowest that it found, except that one with a spread carrier has to be 0.7 eV lower to count, and one with a carrier trapped elsewhere 0.5 eV. Charges that weren't tried can be lower, as the film itself can trap further carriers. A bond is any contact within 0.45 Å of the covalent radii's sum that no third atom bridges at over 80°. Formation energies have the Fermi level at the method's own valence edge, and exchange atoms with Si and double hcp La. They leave out what the glass itself gained, where undoing the defect shows a gain. If the Si held all the change, its formal valence would be the charge plus 3. An atom's spin or share is that in its Voronoi cell.", "charges_tried": ["+1", "0", "−1"], "site": "5 of 6", "place_angstrom": [7.65, 8.65, 12.23], "bonds_of_the_La_that_was_there_in_r2scan": "O at 2.38, O at 2.41, O at 2.45, O at 2.47, O at 2.52, O at 2.61, O at 2.85 Å", "the_host_cells_atoms_by_number_of_bonds_in_r2scan": {"La": {"5": 8, "6": 17, "7": 15, "8": 2}, "O": {"3": 3, "4": 47, "5": 12, "6": 1}}, "structure_before_relaxing_made_from_the_r2scan_host": {"lattice_angstrom": [[12.421, 0.421, 0.186], [0.425, 12.312, 0.241], [0.185, 0.238, 12.143]], "positions_angstrom": {"La1": [4.16, 7.69, 5.84], "La2": [9.65, 11.9, 9.86], "La3": [10.95, 7.91, 4.19], "La4": [7.41, 8.99, 4.88], "La5": [1.46, 9.87, 4.12], "La6": [0.98, 8.54, 7.6], "La7": [1.62, 6.64, 2.17], "La8": [3.49, 9.17, 10.96], "La9": [10.35, 8.55, 9.67], "La10": [2.48, 11.75, 0.96], "La11": [3.89, 10.97, 7.68], "La12": [0.43, 1.17, 6.45], "La13": [2.88, 1.97, 9.9], "La14": [11.09, 0.85, 3.43], "La15": [5.96, 11.67, 10.76], "La16": [8.38, 11.49, 2.75], "La17": [4.83, 6.02, 12.04], "La18": [8.47, 5.75, 6.68], "La19": [6.52, 2.39, 9.13], "La20": [6.88, 8.6, 8.55], "La21": [10.77, 6.17, 0.32], "La22": [4.8, 8.68, 2.32], "La23": [4.47, 5.54, 8.35], "La24": [11.04, 4.44, 4.1], "La25": [4.81, 12.5, 3.65], "La26": [1.34, 4.95, 6.2], "La27": [11.62, 10.38, 1.04], "La28": [1.58, 5.58, 10.2], "La29": [1.01, 11.6, 9.94], "La30": [7.2, 2.44, 3.92], "La31": [7.83, 6.08, 2.73], "La32": [10.48, 10.85, 6.29], "La33": [9.29, 2.31, 6.63], "La34": [1.57, 3.12, 1.08], "La35": [8.09, 5.39, 10.48], "La36": [11.13, 4.41, 8.86], "La37": [4.08, 2.4, 6.28], "La38": [5.24, 2.47, 0.69], "La39": [7.07, 12.0, 6.69], "La40": [11.02, 2.14, 12.18], "La41": [4.62, 4.96, 3.65], "O42": [3.0, 7.71, 3.79], "O43": [6.21, 4.19, 10.94], "O44": [0.93, 1.55, 11.61], "O45": [8.65, 6.51, 12.48], "O46": [6.22, 6.57, 7.38], "O47": [10.91, 5.13, 6.61], "O48": [0.17, 11.58, 5.33], "O49": [8.94, 6.93, 8.77], "O50": [10.26, 6.12, 2.58], "O51": [5.58, 9.43, 6.55], "O52": [8.47, 3.92, 8.38], "O53": [4.4, 3.28, 8.46], "O54": [2.92, 3.92, 11.28], "O55": [3.86, 4.99, 5.91], "O56": [12.84, 6.0, 4.26], "O57": [6.54, 7.21, 10.6], "O58": [2.16, 9.82, 9.03], "O59": [6.74, 2.1, 6.32], "O60": [6.37, 0.97, 2.03], "O61": [1.81, 2.81, 5.64], "O62": [5.86, 7.16, 4.21], "O63": [1.36, 10.24, 11.85], "O64": [5.23, 9.75, 0.22], "O65": [5.13, 9.86, 9.39], "O66": [8.86, 0.67, 4.42], "O67": [4.46, 12.48, 5.9], "O68": [12.52, 8.84, 2.68], "O69": [11.47, 10.37, 8.65], "O70": [3.43, 11.86, 10.85], "O71": [0.65, 5.27, 0.39], "O72": [5.96, 6.87, 1.39], "O73": [3.56, 6.82, 10.21], "O74": [2.58, 9.47, 6.21], "O75": [9.76, 10.01, 4.17], "O76": [1.96, 0.55, 8.1], "O77": [4.83, 2.62, 4.08], "O78": [1.05, 4.01, 8.54], "O79": [11.15, 2.11, 8.19], "O80": [6.52, 4.14, 2.39], "O81": [6.75, 11.35, 4.43], "O82": [8.04, 13.15, 10.68], "O83": [10.39, 4.28, 11.19], "O84": [0.61, 11.32, 2.32], "O85": [4.95, 1.61, 10.93], "O86": [12.11, 9.07, 5.85], "O87": [11.63, 2.87, 2.13], "O88": [8.2, 9.97, 10.22], "O89": [8.64, 4.17, 4.69], "O90": [7.45, 9.22, 2.36], "O91": [10.29, 12.47, 1.75], "O92": [10.29, 8.6, -0.15], "O93": [3.28, 4.7, 1.86], "O94": [2.38, 6.64, 7.57], "O95": [11.16, 2.42, 5.19], "O96": [3.21, 1.4, 1.52], "O97": [11.44, 12.35, 11.29], "O98": [5.79, 12.6, 8.54], "O99": [9.22, 12.53, 7.67], "O100": [3.27, 7.61, 0.82], "O101": [3.46, 10.71, 2.91], "O102": [8.82, 7.14, 4.86], "O103": [11.84, 6.82, 9.96], "O104": [8.43, 9.8, 6.94], "Si105": [7.65, 8.65, 12.23]}}, "gap_in_hse06_ev": 4.7, "gap_in_r2scan_ev": 3.69, "levels": [{"charges": "+1/0", "above_valence_edge_in_hse06_ev": 4.0, "below_conduction_edge_in_hse06_ev": 0.7, "above_valence_edge_in_r2scan_ev": 3.22, "notes_on_hse06": ["Here a carrier lies mainly on the film's atoms beyond the defect's first neighbours at charge 0, in a trap that the film has anyway or that the defect made."]}, {"charges": "0/−1", "above_valence_edge_in_hse06_ev": 4.1, "below_conduction_edge_in_hse06_ev": 0.6, "above_valence_edge_in_r2scan_ev": 3.44, "notes_on_hse06": ["Here a carrier lies mainly on the film's atoms beyond the defect's first neighbours at charge 0, in a trap that the film has anyway or that the defect made."]}], "vertical_levels": [{"from_charge": "−1", "to_charge": "0", "above_valence_edge_in_hse06_ev": 1.44, "below_conduction_edge_in_hse06_ev": 3.26}], "states_in_hse06": [{"charge": "+1", "unpaired_electrons": 0, "lowest_of_the_charges_tried_at_fermi_levels": "below 4.00 eV", "formation_energy_in_r2scan_ev": -1.57, "correction_included_in_hse06_ev": -0.1, "bonds_of_the_added_Si": "O at 1.61, O at 1.63, O at 1.65, O at 1.67 Å", "unpaired_electrons_tried_in_either_method": [0], "starts": {"HSE06": 1, "r²SCAN": 11}, "largest_force_ev_per_angstrom": 0.02, "relaxed_positions_of_atoms_that_moved_over_0.15_angstrom": {"La1": [4.91, 8.19, 5.58], "La3": [11.32, 7.67, 4.22], "La4": [8.02, 9.58, 4.37], "La6": [1.35, 8.46, 7.52], "La7": [1.92, 6.63, 2.15], "La8": [3.34, 9.2, 10.84], "La9": [10.57, 8.25, 10.04], "La11": [3.83, 11.27, 7.72], "La12": [0.11, 1.14, 6.37], "La13": [2.78, 2.07, 9.72], "La14": [10.4, 0.0, 3.67], "La15": [5.63, 11.8, 10.82], "La16": [8.1, 11.61, 1.42], "La18": [8.2, 6.31, 6.5], "La19": [6.38, 2.48, 9.26], "La20": [7.06, 8.84, 8.71], "La21": [10.93, 5.69, 0.51], "La22": [4.93, 8.84, 1.99], "La23": [4.31, 5.6, 8.05], "La24": [10.94, 4.16, 4.04], "La25": [4.87, 12.36, 3.48], "La26": [1.31, 4.61, 6.21], "La27": [11.68, 10.02, 1.08], "La29": [0.82, 11.63, 9.9], "La30": [7.39, 2.38, 3.48], "La31": [7.8, 6.33, 2.43], "La32": [10.6, 10.21, 6.79], "La33": [9.04, 2.68, 6.71], "La35": [8.26, 5.36, 10.3], "La36": [11.36, 3.83, 9.12], "La37": [4.25, 2.4, 6.0], "La38": [4.99, 2.6, 0.75], "La39": [7.22, 12.08, 6.92], "La40": [10.87, 2.07, 12.51], "La41": [4.79, 5.07, 3.53], "O42": [3.65, 7.44, 3.67], "O43": [6.32, 4.36, 10.94], "O44": [0.76, 1.6, 11.69], "O45": [8.85, 6.95, 12.12], "O46": [6.02, 6.98, 7.33], "O47": [11.54, 3.92, 6.75], "O48": [-0.05, 11.34, 5.54], "O49": [8.78, 7.14, 8.74], "O50": [10.17, 6.12, 2.74], "O51": [6.46, 9.76, 6.31], "O52": [8.2, 4.28, 8.23], "O53": [4.48, 3.35, 8.26], "O56": [12.7, 5.81, 4.4], "O57": [6.6, 7.61, 11.0], "O58": [2.17, 9.97, 8.95], "O59": [7.02, 1.94, 5.74], "O60": [6.21, 1.01, 1.86], "O61": [1.89, 2.5, 5.64], "O62": [6.89, 7.34, 4.4], "O64": [4.39, 10.27, 0.29], "O66": [8.67, -0.88, 5.18], "O67": [4.85, 12.4, 5.79], "O68": [12.85, 8.78, 2.91], "O69": [11.7, 9.97, 8.86], "O70": [3.19, 12.13, 10.66], "O71": [0.79, 5.29, 0.45], "O72": [5.62, 6.54, 1.72], "O73": [3.59, 6.84, 10.06], "O74": [2.98, 9.45, 6.19], "O75": [9.76, 10.34, 2.75], "O76": [1.69, 0.48, 7.92], "O77": [4.99, 2.69, 3.81], "O78": [1.16, 3.68, 8.84], "O79": [11.17, 1.43, 8.6], "O80": [6.89, 4.24, 2.4], "O81": [6.43, 10.64, 3.06], "O82": [7.9, 12.44, 11.34], "O83": [10.06, 3.9, 11.24], "O84": [0.33, 11.32, 2.39], "O85": [4.92, 1.78, 10.93], "O86": [12.42, 8.9, 5.86], "O87": [11.57, 3.5, 1.83], "O88": [8.57, 9.35, 10.87], "O89": [8.81, 4.55, 5.09], "O90": [7.34, 8.67, 1.16], "O91": [9.51, 13.39, 2.26], "O92": [11.27, 8.03, -0.04], "O93": [3.42, 4.59, 1.78], "O94": [2.03, 6.28, 7.76], "O95": [10.43, 2.02, 4.84], "O97": [11.09, 12.11, 11.75], "O98": [5.58, 12.84, 8.57], "O99": [8.5, 13.48, 8.49], "O100": [3.25, 7.6, 0.65], "O101": [3.31, 10.69, 2.97], "O102": [9.55, 8.22, 5.7], "O103": [11.59, 6.1, 10.11], "O104": [8.67, 10.54, 8.25], "Si105": [7.85, 8.27, 11.86]}}, {"charge": "0", "unpaired_electrons": 1, "carriers": "some trapped elsewhere in the film", "lowest_of_the_charges_tried_at_fermi_levels": "above 4.00 eV and below 4.10 eV", "formation_energy_in_r2scan_ev": 1.65, "bonds_of_the_added_Si": "O at 1.62, O at 1.63, O at 1.65, O at 1.67 Å", "atoms_with_most_spin": [{"atom": "La3", "spin": 0.09, "from_the_added_atom_angstrom": 6.0, "bonds": "O at 2.32, O at 2.33, O at 2.36, O at 2.37, O at 2.45 Å"}], "unpaired_electrons_tried_in_either_method": [1], "starts": {"HSE06": 2, "r²SCAN": 25}, "largest_force_ev_per_angstrom": 0.016, "relaxed_positions_of_atoms_that_moved_over_0.15_angstrom": {"La1": [4.92, 8.13, 5.63], "La2": [9.62, 12.06, 9.85], "La3": [11.4, 7.63, 4.38], "La4": [8.0, 9.65, 4.36], "La5": [1.43, 10.06, 4.19], "La6": [1.36, 8.41, 7.5], "La7": [1.91, 6.61, 2.21], "La8": [3.31, 9.17, 10.88], "La9": [10.61, 8.3, 10.01], "La10": [2.33, 11.71, 0.92], "La11": [3.86, 11.21, 7.72], "La12": [0.22, 1.15, 6.46], "La13": [2.74, 2.05, 9.71], "La14": [10.33, 0.04, 3.6], "La15": [5.59, 11.77, 10.86], "La16": [8.08, 11.61, 1.33], "La18": [8.4, 6.42, 6.63], "La19": [6.4, 2.38, 9.37], "La20": [7.05, 8.88, 8.75], "La21": [10.96, 5.74, 0.52], "La22": [4.94, 8.82, 2.04], "La23": [4.4, 5.57, 8.1], "La24": [10.92, 4.21, 4.03], "La25": [4.86, 12.37, 3.49], "La26": [1.36, 4.6, 6.2], "La27": [11.66, 10.01, 1.11], "La29": [0.78, 11.56, 9.9], "La30": [7.44, 2.33, 3.43], "La31": [7.86, 6.41, 2.49], "La32": [10.62, 10.32, 6.8], "La33": [9.02, 2.74, 6.62], "La35": [8.27, 5.39, 10.37], "La36": [11.23, 3.95, 9.02], "La37": [4.36, 2.43, 5.99], "La38": [4.93, 2.58, 0.78], "La39": [7.22, 12.11, 6.91], "La40": [10.87, 2.08, 12.44], "La41": [4.85, 5.06, 3.52], "O42": [3.68, 7.39, 3.68], "O43": [6.3, 4.36, 10.91], "O44": [0.78, 1.59, 11.73], "O45": [8.85, 6.98, 12.16], "O46": [6.11, 6.97, 7.4], "O47": [11.57, 3.7, 6.54], "O48": [-0.12, 11.52, 5.5], "O49": [8.78, 7.22, 8.88], "O50": [10.24, 6.19, 2.78], "O51": [6.39, 9.78, 6.38], "O52": [8.63, 4.39, 8.27], "O53": [4.53, 3.3, 8.3], "O55": [4.01, 4.91, 5.83], "O56": [12.87, 5.79, 4.33], "O57": [6.61, 7.65, 11.04], "O59": [6.96, 2.03, 5.74], "O60": [6.19, 0.99, 1.8], "O61": [2.0, 2.49, 5.7], "O62": [6.83, 7.5, 4.34], "O64": [4.38, 10.24, 0.32], "O66": [8.66, -0.8, 5.18], "O67": [4.88, 12.41, 5.81], "O68": [12.84, 8.78, 2.96], "O69": [11.64, 10.21, 8.93], "O70": [3.19, 12.11, 10.68], "O71": [0.82, 5.32, 0.44], "O72": [5.67, 6.52, 1.72], "O74": [2.98, 9.45, 6.19], "O75": [9.71, 10.43, 2.72], "O76": [1.73, 0.43, 7.96], "O77": [4.98, 2.68, 3.73], "O78": [1.1, 3.69, 8.75], "O79": [11.21, 1.48, 8.67], "O80": [7.02, 4.29, 2.52], "O81": [6.41, 10.68, 3.04], "O82": [7.87, 12.57, 11.23], "O83": [10.04, 3.91, 11.2], "O84": [0.31, 11.34, 2.39], "O85": [4.85, 1.75, 10.95], "O86": [12.46, 9.1, 5.83], "O87": [11.55, 3.52, 1.8], "O88": [8.58, 9.41, 10.92], "O89": [8.9, 4.78, 5.18], "O90": [7.34, 8.71, 1.19], "O91": [9.47, 13.35, 2.09], "O92": [11.27, 8.07, -0.06], "O93": [3.47, 4.58, 1.75], "O94": [2.18, 6.28, 7.71], "O95": [9.86, 2.16, 4.47], "O97": [11.09, 12.1, 11.74], "O98": [5.62, 12.77, 8.62], "O99": [8.53, 13.53, 8.44], "O101": [3.29, 10.71, 2.98], "O102": [9.56, 8.37, 5.68], "O103": [11.58, 6.1, 10.21], "O104": [8.66, 10.58, 8.24], "Si105": [7.86, 8.31, 11.89]}}, {"charge": "−1", "unpaired_electrons": 0, "carriers": "on or beside the defect", "lowest_of_the_charges_tried_at_fermi_levels": "above 4.10 eV", "formation_energy_in_r2scan_ev": 5.09, "correction_included_in_hse06_ev": 0.15, "bonds_of_the_added_Si": "O at 1.68, O at 1.68, O at 1.71, La at 3.33 Å", "unpaired_electrons_tried_in_either_method": [0, 2], "starts": {"HSE06": 1, "r²SCAN": 32}, "largest_force_ev_per_angstrom": 0.026, "relaxed_positions_of_atoms_that_moved_over_0.15_angstrom": {"La1": [5.01, 8.4, 5.56], "La2": [9.74, 12.42, 9.72], "La3": [11.36, 7.63, 4.4], "La4": [8.16, 9.51, 4.06], "La6": [1.37, 8.43, 7.54], "La7": [1.9, 6.55, 2.23], "La9": [10.53, 8.44, 10.01], "La10": [2.31, 11.73, 0.98], "La11": [3.91, 11.2, 7.85], "La12": [0.16, 1.03, 6.3], "La13": [2.67, 2.11, 9.77], "La14": [10.39, 0.03, 3.49], "La15": [5.57, 11.88, 10.99], "La16": [8.42, 11.67, 1.01], "La18": [8.22, 6.41, 6.48], "La19": [6.28, 2.46, 9.46], "La20": [6.95, 8.94, 8.85], "La21": [10.89, 5.78, 0.5], "La22": [4.93, 8.69, 2.03], "La23": [4.43, 5.59, 8.17], "La24": [10.92, 4.18, 4.0], "La25": [4.84, 12.12, 3.65], "La26": [1.4, 4.49, 6.32], "La27": [11.7, 9.94, 1.11], "La29": [0.82, 11.53, 9.9], "La30": [7.5, 2.19, 3.44], "La31": [7.84, 6.13, 2.55], "La32": [10.66, 10.62, 6.82], "La33": [9.07, 2.64, 6.62], "La35": [8.26, 5.57, 10.25], "La36": [11.17, 3.99, 9.11], "La37": [4.36, 2.4, 6.01], "La38": [4.91, 2.44, 1.19], "La39": [7.22, 12.1, 6.97], "La41": [4.82, 5.08, 3.64], "O42": [3.64, 7.34, 3.7], "O43": [6.14, 4.78, 10.28], "O44": [0.88, 1.61, 11.86], "O45": [8.76, 6.95, 12.28], "O46": [6.06, 7.06, 7.38], "O47": [11.54, 3.63, 6.61], "O48": [0.04, 11.45, 5.24], "O49": [8.75, 7.35, 8.83], "O50": [10.25, 6.19, 2.77], "O51": [6.05, 9.96, 6.96], "O52": [8.81, 4.46, 8.2], "O53": [4.38, 3.28, 8.31], "O54": [2.8, 3.99, 11.21], "O55": [3.96, 4.82, 5.86], "O56": [12.74, 5.78, 4.55], "O57": [6.54, 7.79, 11.27], "O59": [6.97, 1.95, 5.68], "O60": [6.21, 0.59, 1.99], "O61": [2.01, 2.43, 5.68], "O62": [6.9, 7.17, 4.48], "O64": [4.38, 10.28, 0.42], "O65": [5.08, 10.04, 9.63], "O66": [8.52, -0.93, 5.02], "O67": [4.84, 12.4, 5.9], "O68": [12.81, 8.69, 2.97], "O69": [11.8, 10.06, 8.88], "O70": [3.16, 12.15, 10.69], "O71": [0.78, 5.35, 0.47], "O72": [5.66, 6.43, 1.79], "O74": [2.94, 9.47, 6.2], "O75": [9.82, 10.4, 2.64], "O76": [1.53, 0.4, 7.99], "O77": [4.98, 2.62, 3.72], "O78": [1.07, 3.73, 8.8], "O79": [10.47, 0.56, 7.33], "O80": [6.91, 4.02, 2.27], "O81": [5.91, 9.97, 3.9], "O82": [7.87, 12.81, 11.17], "O83": [10.02, 4.2, 11.31], "O84": [0.3, 11.27, 2.31], "O85": [4.81, 1.88, 11.14], "O86": [12.36, 9.04, 5.94], "O87": [11.56, 3.56, 1.79], "O88": [10.69, 11.87, 11.93], "O89": [8.82, 4.74, 4.96], "O90": [7.41, 8.72, 1.46], "O91": [9.54, 13.4, 2.01], "O92": [11.24, 8.06, -0.11], "O93": [3.44, 4.53, 1.85], "O94": [2.11, 6.26, 7.78], "O95": [9.91, 2.11, 4.42], "O96": [3.09, 1.26, 1.74], "O97": [11.51, 14.11, 10.17], "O98": [5.56, 12.81, 8.7], "O99": [8.34, 13.72, 8.47], "O101": [3.22, 10.67, 2.98], "O102": [9.45, 8.26, 5.6], "O103": [11.55, 6.27, 9.99], "O104": [8.72, 10.63, 8.38], "Si105": [7.89, 8.41, 12.04]}}]}